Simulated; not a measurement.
{"formula": "Sr2AlMoO6", "space_group": "I4/mmm", "property": "relaxed structure and formation energy", "method": {"name": "r²SCAN+U (U = 2.7 eV on Mo)", "program": "dft", "known_error": "On oxides and halides with a U in our tests, it missed measured formation enthalpies by 0.03 eV per atom and volumes by 1% on average. Its competing phases and elements may have used one too. Put on one zero, their energies agreed within 0.13 meV per atom in nine of ten, but about one magnetic run in fifty ended in another state."}, "notes": ["A learned potential took the relaxation's first steps, and DFT finished it. No distortion of lower symmetry was looked for, except any that an order of spins or orbitals brings, so the crystal may be unstable against one.", "The hull is built from a list of measured and predicted phases of these elements, in the same method. Most of those were relaxed by a learned potential and then loosely by DFT, which in a few left the potential's cell as it was.", "The energies of the metals with a U, and of O₂, F₂ and Cl₂, each have a shift that is fitted to measured formation enthalpies.", "A label such as O1 counts that element's sites, in the structure's order.", "The formation energy is relative to fcc Sr (ferromagnetic in r²SCAN, unlike the real metal; the moments lower that metal by about 8 meV per Sr atom), fcc Al, Mo's fitted energy and O₂'s fitted energy.", "Our list of phases has no other structure of this formula, so none was compared.", "Its gap is called direct or indirect in the zone of the magnetic cell, which is twice as large as the crystal's primitive cell and folds its bands.", "The gap in r²SCAN+U may be too narrow, but a U on Mo or W can also open a gap in a crystal that is really a metal.", "r²SCAN+U can choose the wrong magnetic order, or give one to a crystal that really has none.", "A U can give moments to a compound with one d electron that really has none, as it does the metal SrVO₃, and VO₂, whose ions really pair."], "caution": "Some of these results are doubtful; see the notes after them.", "structure": {"cell": {"a": 5.529, "c": 7.614}, "sites": [["Sr", "4d", 0, 0.5, 0.25], ["Al", "2a", 0, 0, 0], ["Mo", "2b", 0, 0, 0.5], ["O", "4e", 0, 0, 0.2507], ["O", "8h", 0.2439, 0.2439, 0]], "relaxed_in": "r²SCAN+U (U = 2.7 eV on Mo)", "before_relaxation": {"source": "a calculated one from the Alexandria database", "space_group": "C2/m", "cell": {"a": 9.505, "b": 5.587, "c": 5.576, "beta": 125.38}, "sites": [["Sr", "4i", 0.2499, 0, 0.7493], ["Al", "2a", 0, 0, 0], ["Mo", "2d", 0, 0.5, 0.5], ["O", "4i", 0.2485, 0, 0.2257], ["O", "8j", 0.0099, 0.2437, 0.2541]]}}, "values": {"formation_energy_eV_per_atom": -2.976, "energy_above_hull_meV_per_atom": 0, "band_gap_eV": 0.83, "gap_is_direct": true, "least_direct_gap_eV": 0.83, "density_g_per_cm3": 5.62, "volume_Å3_per_atom": 11.64, "magnetic_order": "antiferromagnetic", "kind_of_order_is_decided_in_this_method": true, "net_moment_μB_per_formula_unit": 0.0, "dimensions_of_bonding": 3, "is_polar": false, "nearest_neighbours_Å": {"Mo–O": 1.9, "Al–O": 1.91, "Sr–O": 2.73}, "neighbours": {"Sr": "12 O (8 at 2.73 and 4 at 2.76 Å) [SrO₁₂ cuboctahedron]", "Al": "6 O at 1.91 Å [AlO₆ octahedron]", "Mo": "6 O (2 at 1.90 and 4 at 2.00 Å) [MoO₆ octahedron]", "O1": "1 Mo at 1.90 Å, 1 Al at 1.91 Å (Mo–O–Al 180°) and 4 Sr at 2.76 Å", "O2": "1 Al at 1.91 Å, 1 Mo at 2.00 Å (Al–O–Mo 180°) and 4 Sr at 2.73 Å"}, "shortest_distances_of_other_pairs_Å": {"Sr–Al": 3.36, "Sr–Mo": 3.36, "Sr–Sr": 3.81, "Al–Mo": 3.81}, "lowest_mixture_of_other_formulas": [{"formula": "Sr3Al4O9", "space_group": "P-1", "share_of_atoms": 0.384, "formation_energy_eV_per_atom": -3.38, "structure_is_by_analogy": true}, {"formula": "SrMoO4", "space_group": "I4_1/a", "share_of_atoms": 0.288, "formation_energy_eV_per_atom": -2.678, "structure_is_from": "the Materials Project"}, {"formula": "Sr4Mo3O10", "space_group": "Pbca", "share_of_atoms": 0.272, "formation_energy_eV_per_atom": -2.695, "structure_is_by_analogy": true}, {"formula": "Sr4AlMoO8", "space_group": "Cmmm", "share_of_atoms": 0.056, "formation_energy_eV_per_atom": -3.014, "structure_is_by_analogy": true}], "energy_above_that_mixture_meV_per_atom": -5}, "notes_on_the_results": {"notes": ["The crystal's relaxation began in space group C2/m with 10 atoms in the primitive cell, and ended within 0.03 Å of the higher symmetry of space group I4/mmm.", "Through its 12 O, Sr shares faces with 6 Sr, 4 Al and 4 Mo, and corners with 12 Sr. Through its 6 O, Al shares faces with 8 Sr, and corners with 6 Mo. Through its 6 O, Mo shares faces with 8 Sr, and corners with 6 Al.", "The relaxed crystal is itself among the listed phases, one from Alexandria.", "Against the structure on which the magnetic orders were first compared, the lowest one's relaxation shifts atoms by up to 0.06 Å.", "Occupations of the d shells' natural orbitals, out of 1 for each spin, with U = 2.7 eV on Mo: Mo, majority 0.98, 0.40, 0.37, 0.35 × 2 and minority 0.38, 0.37, 0.31 × 2, 0.27.", "The electrons with a U may settle in several states, and this is the lowest that a search found in this cell."]}, "run_times": {"relaxation_and_ground_state": ["The learned potential PET-MAD, first guess at the structure, which DFT may not use (10 atoms): 14 s on 4 vCPUs (Intel Xeon).", "r²SCAN+U single point, 11 runs: from 7 s (10 atoms, 5×5×5 k-mesh, light settings) to 14 s (20 atoms, 24 k-points, spin-polarised, light settings) on 4 vCPUs (AMD EPYC), summing to 2.0 min.", "r²SCAN+U single point, 7 runs (spin-polarised): from 8 s (20 atoms, 60 k-points, light settings) to 20 s (40 atoms, 36 k-points, light settings) on 16 vCPUs (AMD EPYC), summing to 85 s.", "r²SCAN+U search for the lowest filling of the orbitals, 2 runs (spin-polarised, light settings): 13 s (20 atoms, 12 k-points) and 46 s (10 atoms, 3×3×3 k-mesh) on 4 vCPUs (AMD EPYC).", "r²SCAN+U relaxation, 5 runs (spin-polarised): from 14 s (10 atoms, 384 k-points, 2 steps) to 71 s (20 atoms, 90 k-points, 14 steps) on 16 vCPUs (AMD EPYC), summing to 2.5 min.", "r²SCAN+U single point with band energies, 2 runs (20 atoms, 192 k-points, spin-polarised): 23 s (bands at 29 k-points) and 61 s (bands at 274 k-points) on 16 vCPUs (AMD EPYC).", "Together these used 98 vCPU-minutes."]}}